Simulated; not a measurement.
{"formula": "CsNp(PO4)2", "space_group": "P-3", "property": "magnetic ground state among collinear orders", "method": {"name": "r²SCAN", "program": "dft", "known_error": "On compounds of Ce, Yb and the actinides in our tests, it told rightly whether a magnet has a net moment or is an antiferromagnet in 29 of 41, and gave moments to 30 of 43 that have no magnetic order."}, "notes": ["The moments are spins alone, and a site's is that within a sphere whose radius is about 0.4 of its atom's shortest bond.", "The values with spin–orbit coupling rest on a further run, with no atom moved and the spins started along c. All the others leave it out. A small change in an actinide's spin doesn't show that the coupling matters little.", "A partly filled 5f shell has several states in r²SCAN, and a calculation can end in one that is up to 0.1 eV per atom above the lowest, with another gap and another ranking of the magnetic orders.", "The moments on neptunium are the spins alone, without the orbital moment, which opposes the spin and is usually as large or larger. The real moments on neptunium, and their order, may be quite different, or they may vanish.", "r²SCAN puts the filled 5f levels of neptunium too high and the empty ones too low, so the real gap may be much wider than r²SCAN's, as it was by 1.5 to 2 eV in our tests of three dioxides.", "With spin–orbit coupling a gap in r²SCAN is usually too narrow, so it needn't be nearer the real one than the gap without."], "caution": "Some of these results are doubtful; see the notes after them.", "structure": {"cell": {"a": 5.152, "c": 9.199}, "sites": [["Cs", "1a", 0, 0, 0], ["Np", "1b", 0, 0, 0.5], ["P", "2d", "1/3", "2/3", 0.2944], ["O", "2d", "1/3", "2/3", 0.1335], ["O", "6g", 0.0807, 0.366, 0.3607]], "relaxed_in": "r²SCAN", "starting_structure": "a calculated one from the Open Quantum Materials Database"}, "values": {"magnetic_order": "ferromagnetic", "kind_of_order_is_decided_in_this_method": false, "net_moment_μB_per_formula_unit": 2.0, "magnetisation_T": 0.11, "site_moments_μB": {"Np": 1.85}, "with_spin_orbit": {"sizes_of_spin_moments_μB": {"Np": 1.73}, "net_spin_moment_μB_per_formula_unit": 1.9}, "without_it_on_the_same_k_points": {"sizes_of_spin_moments_μB": {"Np": 1.85}, "net_spin_moment_μB_per_formula_unit": 2.0}, "list_of_orders": [{"order": "spins opposed in none of the Np–Np pairs at 5.15 Å and all at 9.20 Å", "energy_meV_per_magnetic_atom": -0.1}, {"order": "parallel spins", "energy_meV_per_magnetic_atom": 0}, {"order": "spins opposed in 2/3 of the Np–Np pairs at 5.15 Å and all at 9.20 Å", "energy_meV_per_magnetic_atom": 1.8}, {"order": "spins opposed in 2/3 of the Np–Np pairs at 5.15 Å and none at 9.20 Å", "energy_meV_per_magnetic_atom": 1.8}]}, "ground_state": {"method": "r²SCAN", "program": "dft", "energy_above_hull_meV_per_atom": 12}, "notes_on_the_results": {"notes": ["By their coarse meshes of k-points, the list's energies can be several meV off.", "The magnetic order is undecided, since the lowest states are too close to rank with confidence. One of them has opposed spins and no net moment, and the values are for another.", "This is the lowest state found from six collinear starts. The list's distances and energies, per Np, are from rougher runs with fewer k-points, on the structure relaxed from parallel spins. With the full k-points, and relaxed only where that promised a gain, the best other state lies within 0.1 meV per Np of it. In the rougher runs, an opposed order at +1.8 meV per Np has a gap in r²SCAN that is 0.07 eV wider than parallel spins'. The list leaves out further states, from +1.8 up.", "A run with spin–orbit coupling can settle in several states, so it was started both afresh and from the saved density of a run without the coupling. The start from the density gives the values with the coupling, since it ended 189 meV per Np atom below the fresh start, which had a gap of 0.13 eV. These starts can't rule out a still lower state. Each run that read the density was on the DFT code, and its time includes a repeat of the run that saved it."]}}